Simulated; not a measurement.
{"material": "amorphous Al₀.₇Lu₀.₃O₀.₉₁N₀.₃₉ on GaN", "family": "amorphous insulators on GaN and silicon carbide", "design": {"channel": "GaN", "host": "Al", "guest": "Lu", "share": 0.3, "nitrogen": 0.3}, "what": "one periodic stack of amorphous Al₀.₇Lu₀.₃O₀.₉₁N₀.₃₉ and GaN(0001), with two interfaces", "formula": "Al37Ga120Lu16H18N143O54", "method": "Quenched from the melt with the learned potential PET-MAD, and partly relaxed in r²SCAN with the channel's inner planes held. The barriers use this stack's line-up, HSE06 edges for the channel, and dielectric-dependent PBE0 edges for the vibrating glass. The channel is two mirrored halves, whose backs are capped with hydrogen and face each other across a gap.", "check_against_measurements": {"summary": "Barriers for holes were compared with 18 photoemission values from three groups, mostly of simple oxides on GaN. A change of insulator within one group's values was 0.63 eV off, against 1.03 eV for predicting no change, but among the metal oxides alone it was hardly better than predicting no change. Barriers for electrons failed the same check (1.6 eV off, no better than no change), and oxynitrides, the interface's own dipole and the other properties are unchecked.", "properties": {"barrier for holes": {"bar": "missed, with an error in a change of 0.63 eV, where 0.5 was allowed and predicting no change gives 1.03", "least_change_taken_as_resolved": "0.65 eV"}}, "failed": {"barrier for electrons": "an error in a change of 1.63 eV, against a bar of 0.50 and 1.60 for predicting no change"}}, "known_limit": "Against 12 measured cases on GaN and SiC, ten of this method's conduction edges were within about 0.8 eV, as often high as low. MgO's was about 3 eV too low, and that of an oxide of Al and Ti 1.5 eV too high. So a change in the barrier for electrons between insulators was no better than predicting none.", "caveats": ["By our own rule, a cell is partly crystallised if its cations' strongest Bragg peak is over half a perfect crystal's. Glassy ones have 0.15 to 0.4 of it, and some lie between.", "The hybrid's gaps of these glasses can miss those of real films by about 2 eV either way. Silica's is 9.9 eV against a measured 8.9 (Afanas'ev and Stesmans, 2000), and MgO's barriers on GaN are 2.3 eV for holes and 0.1 for electrons, against a measured 1.2 and 2.8 (Supardan and colleagues, 2019)."], "against_photoemission": "This very pair wasn't compared. In the check's Al₂O₃ on GaN, the insulator's conduction edge over the channel's valence edge is 0.13 eV above the median of 3 series of measurements (whose values span 0.8 eV), and the barrier for holes is within 0.1 eV of the median of 2 series of measurements (whose values span 0.8 eV). Nitrogen moves the valence edge, and this design may miss by another amount.", "quench_ps": 13.8, "partly_crystallised": false, "strongest_bragg_peak_of_the_cations": 0.246, "barriers_ev": {"electrons": 1.02, "holes": 0.749}, "r2scan_gap_at_one_k_point_ev": 1.244, "largest_force_left_ev_angstrom": 0.067, "structure_from_learned_potential": {"lattice_angstrom": [[9.567, 5.524, 0.0], [-9.567, 5.524, 0.0], [0.0, 0.0, 46.386]], "sites_fractional": [["Ga", 0.9931, 0.5058, 0.6078], ["Ga", 0.1558, 0.8363, 0.6017], ["Ga", 0.989, 0.0027, 0.6044], ["Ga", 0.1678, 0.3456, 0.6066], ["Ga", 0.3268, 0.6707, 0.6012], ["Ga", 0.3251, 0.1669, 0.603], ["Ga", 0.4962, 0.5009, 0.606], ["Ga", 0.6597, 0.8378, 0.6014], ["Ga", 0.4897, 0.001, 0.6053], ["Ga", 0.659, 0.3277, 0.6077], ["Ga", 0.8263, 0.6696, 0.6082], ["Ga", 0.8272, 0.1675, 0.6015], ["N", 0.1569, 0.6678, 0.5902], ["N", 0.3251, 0.0013, 0.59], ["N", 0.1583, 0.1719, 0.5918], ["N", 0.3327, 0.5046, 0.5902], ["N", 0.4923, 0.8385, 0.5899], ["N", 0.4969, 0.334, 0.5921], ["N", 0.661, 0.6671, 0.5913], ["N", 0.8272, 0.0022, 0.5886], ["N", 0.658, 0.1662, 0.591], ["N", 0.8239, 0.4998, 0.5935], ["N", 0.9881, 0.8346, 0.5909], ["N", 0.998, 0.3408, 0.5923], ["Ga", 0.1644, 0.6659, 0.5484], ["Ga", 0.3328, 0.0001, 0.5483], ["Ga", 0.1651, 0.1675, 0.5492], ["Ga", 0.3336, 0.4997, 0.5485], ["Ga", 0.4993, 0.8346, 0.5481], ["Ga", 0.5008, 0.3341, 0.5494], ["Ga", 0.6665, 0.6658, 0.5492], ["Ga", 0.8332, 0.0003, 0.5476], ["Ga", 0.6649, 0.1669, 0.5488], ["Ga", 0.832, 0.5, 0.5504], ["Ga", 0.9972, 0.833, 0.5489], ["Ga", 0.0012, 0.3356, 0.5495], ["N", 0.0, 0.5, 0.5351], ["N", 0.1667, 0.8333, 0.5351], ["N", 0.0, 0.0, 0.5351], ["N", 0.1667, 0.3333, 0.5351], ["N", 0.3333, 0.6667, 0.5351], ["N", 0.3333, 0.1667, 0.5351], ["N", 0.5, 0.5, 0.5351], ["N", 0.6667, 0.8333, 0.5351], ["N", 0.5, 0.0, 0.5351], ["N", 0.6667, 0.3333, 0.5351], ["N", 0.8333, 0.6667, 0.5351], ["N", 0.8333, 0.1667, 0.5351], ["Ga", 0.0, 0.5, 0.4929], ["Ga", 0.1667, 0.8333, 0.4929], ["Ga", 0.0, 0.0, 0.4929], ["Ga", 0.1667, 0.3333, 0.4929], ["Ga", 0.3333, 0.6667, 0.4929], ["Ga", 0.3333, 0.1667, 0.4929], ["Ga", 0.5, 0.5, 0.4929], ["Ga", 0.6667, 0.8333, 0.4929], ["Ga", 0.5, 0.0, 0.4929], ["Ga", 0.6667, 0.3333, 0.4929], ["Ga", 0.8333, 0.6667, 0.4929], ["Ga", 0.8333, 0.1667, 0.4929], ["N", 0.1667, 0.6667, 0.4791], ["N", 0.3333, 1.0, 0.4791], ["N", 0.1667, 0.1667, 0.4791], ["N", 0.3333, 0.5, 0.4791], ["N", 0.5, 0.8333, 0.4791], ["N", 0.5, 0.3333, 0.4791], ["N", 0.6667, 0.6667, 0.4791], ["N", 0.8333, 1.0, 0.4791], ["N", 0.6667, 0.1667, 0.4791], ["N", 0.8333, 0.5, 0.4791], ["N", 0.0, 0.8333, 0.4791], ["N", 1.0, 0.3333, 0.4791], ["Ga", 0.1667, 0.6667, 0.4369], ["Ga", 0.3333, 1.0, 0.4369], ["Ga", 0.1667, 0.1667, 0.4369], ["Ga", 0.3333, 0.5, 0.4369], ["Ga", 0.5, 0.8333, 0.4369], ["Ga", 0.5, 0.3333, 0.4369], ["Ga", 0.6667, 0.6667, 0.4369], ["Ga", 0.8333, 1.0, 0.4369], ["Ga", 0.6667, 0.1667, 0.4369], ["Ga", 0.8333, 0.5, 0.4369], ["Ga", 0.0, 0.8333, 0.4369], ["Ga", 1.0, 0.3333, 0.4369], ["N", 0.0, 0.5, 0.4231], ["N", 0.1667, 0.8333, 0.4231], ["N", 0.0, 0.0, 0.4231], ["N", 0.1667, 0.3333, 0.4231], ["N", 0.3333, 0.6667, 0.4231], ["N", 0.3333, 0.1667, 0.4231], ["N", 0.5, 0.5, 0.4231], ["N", 0.6667, 0.8333, 0.4231], ["N", 0.5, 0.0, 0.4231], ["N", 0.6667, 0.3333, 0.4231], ["N", 0.8333, 0.6667, 0.4231], ["N", 0.8333, 0.1667, 0.4231], ["Ga", 0.0, 0.5, 0.3809], ["Ga", 0.1667, 0.8333, 0.3809], ["Ga", 0.0, 0.0, 0.3809], ["Ga", 0.1667, 0.3333, 0.3809], ["Ga", 0.3333, 0.6667, 0.3809], ["Ga", 0.3333, 0.1667, 0.3809], ["Ga", 0.5, 0.5, 0.3809], ["Ga", 0.6667, 0.8333, 0.3809], ["Ga", 0.5, 0.0, 0.3809], ["Ga", 0.6667, 0.3333, 0.3809], ["Ga", 0.8333, 0.6667, 0.3809], ["Ga", 0.8333, 0.1667, 0.3809], ["N", 0.1667, 0.6667, 0.3671], ["N", 0.3333, 1.0, 0.3671], ["N", 0.1667, 0.1667, 0.3671], ["N", 0.3333, 0.5, 0.3671], ["N", 0.5, 0.8333, 0.3671], ["N", 0.5, 0.3333, 0.3671], ["N", 0.6667, 0.6667, 0.3671], ["N", 0.8333, 1.0, 0.3671], ["N", 0.6667, 0.1667, 0.3671], ["N", 0.8333, 0.5, 0.3671], ["N", 0.0, 0.8333, 0.3671], ["N", 1.0, 0.3333, 0.3671], ["H", 0.3333, 1.0, 0.3451], ["H", 0.1667, 0.1667, 0.3451], ["H", 0.3333, 0.5, 0.3451], ["H", 0.5, 0.8333, 0.3451], ["H", 0.6667, 0.6667, 0.3451], ["H", 0.6667, 0.1667, 0.3451], ["H", 0.8333, 0.5, 0.3451], ["H", 0.0, 0.8333, 0.3451], ["H", 1.0, 0.3333, 0.3451], ["Ga", 0.0114, 0.5073, 0.001], ["Ga", 0.1757, 0.8419, 0.0009], ["Ga", 0.0046, 0.0025, 0.002], ["Ga", 0.1701, 0.3324, 0.0011], ["Ga", 0.3404, 0.6688, 0.9997], ["Ga", 0.3396, 0.1703, 0.0005], ["Ga", 0.5061, 0.5021, 0.9996], ["Ga", 0.6758, 0.8372, 0.0002], ["Ga", 0.5056, 0.0037, 0.9996], ["Ga", 0.6751, 0.3353, 0.9977], ["Ga", 0.839, 0.6664, 0.999], ["Ga", 0.838, 0.1688, 0.9995], ["N", 0.1757, 0.6716, 0.0147], ["N", 0.3431, 0.0064, 0.0146], ["N", 0.1705, 0.1678, 0.0154], ["N", 0.3386, 0.5011, 0.0136], ["N", 0.5069, 0.8367, 0.0134], ["N", 0.5111, 0.3386, 0.0127], ["N", 0.6736, 0.6683, 0.0134], ["N", 0.8381, 0.0026, 0.0149], ["N", 0.6714, 0.1706, 0.0132], ["N", 0.8392, 0.5009, 0.0127], ["N", 0.0022, 0.833, 0.0134], ["N", 0.0048, 0.3372, 0.0134], ["Ga", 0.1681, 0.6673, 0.0562], ["Ga", 0.335, 0.0011, 0.0562], ["Ga", 0.1673, 0.1668, 0.0566], ["Ga", 0.3342, 0.5004, 0.0558], ["Ga", 0.5009, 0.834, 0.0557], ["Ga", 0.502, 0.3343, 0.0553], ["Ga", 0.6677, 0.667, 0.0557], ["Ga", 0.8336, 0.0003, 0.0563], ["Ga", 0.6672, 0.1674, 0.0555], ["Ga", 0.8334, 0.4997, 0.0555], ["Ga", 0.9999, 0.8329, 0.0559], ["Ga", 0.0004, 0.3335, 0.0558], ["N", 0.0, 0.5, 0.0698], ["N", 0.1667, 0.8333, 0.0698], ["N", 0.0, 0.0, 0.0698], ["N", 0.1667, 0.3333, 0.0698], ["N", 0.3333, 0.6667, 0.0698], ["N", 0.3333, 0.1667, 0.0698], ["N", 0.5, 0.5, 0.0698], ["N", 0.6667, 0.8333, 0.0698], ["N", 0.5, 0.0, 0.0698], ["N", 0.6667, 0.3333, 0.0698], ["N", 0.8333, 0.6667, 0.0698], ["N", 0.8333, 0.1667, 0.0698], ["Ga", 0.0, 0.5, 0.112], ["Ga", 0.1667, 0.8333, 0.112], ["Ga", 0.0, 0.0, 0.112], ["Ga", 0.1667, 0.3333, 0.112], ["Ga", 0.3333, 0.6667, 0.112], ["Ga", 0.3333, 0.1667, 0.112], ["Ga", 0.5, 0.5, 0.112], ["Ga", 0.6667, 0.8333, 0.112], ["Ga", 0.5, 0.0, 0.112], ["Ga", 0.6667, 0.3333, 0.112], ["Ga", 0.8333, 0.6667, 0.112], ["Ga", 0.8333, 0.1667, 0.112], ["N", 0.1667, 0.6667, 0.1258], ["N", 0.3333, 1.0, 0.1258], ["N", 0.1667, 0.1667, 0.1258], ["N", 0.3333, 0.5, 0.1258], ["N", 0.5, 0.8333, 0.1258], ["N", 0.5, 0.3333, 0.1258], ["N", 0.6667, 0.6667, 0.1258], ["N", 0.8333, 1.0, 0.1258], ["N", 0.6667, 0.1667, 0.1258], ["N", 0.8333, 0.5, 0.1258], ["N", 0.0, 0.8333, 0.1258], ["N", 1.0, 0.3333, 0.1258], ["Ga", 0.1667, 0.6667, 0.168], ["Ga", 0.3333, 1.0, 0.168], ["Ga", 0.1667, 0.1667, 0.168], ["Ga", 0.3333, 0.5, 0.168], ["Ga", 0.5, 0.8333, 0.168], ["Ga", 0.5, 0.3333, 0.168], ["Ga", 0.6667, 0.6667, 0.168], ["Ga", 0.8333, 1.0, 0.168], ["Ga", 0.6667, 0.1667, 0.168], ["Ga", 0.8333, 0.5, 0.168], ["Ga", 0.0, 0.8333, 0.168], ["Ga", 1.0, 0.3333, 0.168], ["N", 0.0, 0.5, 0.1818], ["N", 0.1667, 0.8333, 0.1818], ["N", 0.0, 0.0, 0.1818], ["N", 0.1667, 0.3333, 0.1818], ["N", 0.3333, 0.6667, 0.1818], ["N", 0.3333, 0.1667, 0.1818], ["N", 0.5, 0.5, 0.1818], ["N", 0.6667, 0.8333, 0.1818], ["N", 0.5, 0.0, 0.1818], ["N", 0.6667, 0.3333, 0.1818], ["N", 0.8333, 0.6667, 0.1818], ["N", 0.8333, 0.1667, 0.1818], ["Ga", 0.0, 0.5, 0.224], ["Ga", 0.1667, 0.8333, 0.224], ["Ga", 0.0, 0.0, 0.224], ["Ga", 0.1667, 0.3333, 0.224], ["Ga", 0.3333, 0.6667, 0.224], ["Ga", 0.3333, 0.1667, 0.224], ["Ga", 0.5, 0.5, 0.224], ["Ga", 0.6667, 0.8333, 0.224], ["Ga", 0.5, 0.0, 0.224], ["Ga", 0.6667, 0.3333, 0.224], ["Ga", 0.8333, 0.6667, 0.224], ["Ga", 0.8333, 0.1667, 0.224], ["N", 0.1667, 0.6667, 0.2378], ["N", 0.3333, 1.0, 0.2378], ["N", 0.1667, 0.1667, 0.2378], ["N", 0.3333, 0.5, 0.2378], ["N", 0.5, 0.8333, 0.2378], ["N", 0.5, 0.3333, 0.2378], ["N", 0.6667, 0.6667, 0.2378], ["N", 0.8333, 1.0, 0.2378], ["N", 0.6667, 0.1667, 0.2378], ["N", 0.8333, 0.5, 0.2378], ["N", 0.0, 0.8333, 0.2378], ["N", 1.0, 0.3333, 0.2378], ["H", 0.3333, 1.0, 0.2598], ["H", 0.1667, 0.1667, 0.2598], ["H", 0.3333, 0.5, 0.2598], ["H", 0.5, 0.8333, 0.2598], ["H", 0.6667, 0.6667, 0.2598], ["H", 0.6667, 0.1667, 0.2598], ["H", 0.8333, 0.5, 0.2598], ["H", 0.0, 0.8333, 0.2598], ["H", 1.0, 0.3333, 0.2598], ["Al", 0.864, 0.503, 0.9431], ["O", 0.1405, 0.8274, 0.6418], ["Al", 0.5895, 0.7744, 0.8859], ["O", 0.2038, 0.731, 0.9113], ["Al", 0.3629, 0.5666, 0.6595], ["O", 0.3266, 0.1812, 0.9626], ["O", 0.0331, 0.608, 0.7269], ["N", 0.4872, 0.5069, 0.6482], ["O", 0.0354, 0.3698, 0.8119], ["O", 0.2653, 0.2471, 0.6945], ["O", 0.2618, 0.7872, 0.6856], ["Al", 0.035, 0.044, 0.8905], ["O", 0.8279, 0.1558, 0.6408], ["Al", 0.8054, 0.1575, 0.7101], ["N", 0.1881, 0.1662, 0.9096], ["O", 0.0604, 0.9385, 0.6937], ["N", 0.4776, 0.6747, 0.6924], ["Lu", 0.5602, 0.9279, 0.8258], ["Al", 0.336, 0.4764, 0.8707], ["Lu", 0.3813, 0.9237, 0.894], ["O", 0.46, 0.6512, 0.8597], ["Al", 0.8177, 0.102, 0.8824], ["N", 0.8581, 0.4828, 0.8264], ["O", 0.4335, 0.4085, 0.8891], ["Al", 0.7865, 0.337, 0.8885], ["Lu", 0.3959, 0.0168, 0.742], ["Al", 0.3727, 0.7504, 0.7056], ["O", 0.7316, 0.1758, 0.9074], ["N", 0.3861, 0.2091, 0.755], ["O", 0.5126, 0.8449, 0.9092], ["O", 0.0258, 0.5491, 0.9608], ["N", 0.2003, 0.3825, 0.6488], ["O", 0.8446, 0.5843, 0.7699], ["N", 0.3377, 0.7816, 0.7415], ["O", 0.8333, 0.1491, 0.961], ["O", 0.4026, 0.7007, 0.7991], ["N", 0.4656, 0.1228, 0.6998], ["O", 0.7863, 0.1465, 0.7486], ["O", 0.7359, 0.1584, 0.8121], ["Al", 0.5199, 0.8385, 0.9477], ["O", 0.6589, 0.291, 0.7676], ["N", 0.0554, 0.0735, 0.7446], ["O", 0.1114, 0.6588, 0.7876], ["Lu", 0.1978, 0.9536, 0.8361], ["Al", 0.6844, 0.4493, 0.8353], ["O", 0.4649, 0.0167, 0.6443], ["N", 0.7056, 0.6245, 0.8462], ["N", 0.4648, 0.1323, 0.9104], ["O", 0.2877, 0.3863, 0.8372], ["Al", 0.587, 0.1345, 0.6697], ["O", 0.8535, 0.2647, 0.8626], ["O", 0.6125, 0.8416, 0.7451], ["Al", 0.1545, 0.7289, 0.7506], ["O", 0.8435, 0.3274, 0.6987], ["N", 0.8162, 0.789, 0.7378], ["O", 0.6788, 0.4069, 0.8743], ["O", 0.5348, 0.0039, 0.9586], ["Al", 0.6554, 0.7731, 0.7153], ["O", 0.6897, 0.9336, 0.8639], ["Lu", 0.0701, 0.2008, 0.8218], ["Lu", 0.835, 0.9728, 0.7626], ["O", 0.7103, 0.3349, 0.9554], ["Al", 0.795, 0.0049, 0.6626], ["Al", 0.1133, 0.5693, 0.8931], ["Al", 0.5305, 0.3414, 0.7772], ["Al", 0.2022, 0.0906, 0.7677], ["N", 0.6587, 0.677, 0.9057], ["O", 0.1178, 0.6279, 0.8571], ["O", 0.88, 0.0262, 0.9097], ["Al", 0.9256, 0.8496, 0.6665], ["Lu", 0.5391, 0.5994, 0.8127], ["N", 0.7005, 0.484, 0.7157], ["Al", 0.6065, 0.1618, 0.9353], ["Lu", 0.9895, 0.3233, 0.6638], ["N", 0.9405, 0.1382, 0.6924], ["N", 0.1684, 0.9063, 0.7523], ["O", 0.3113, 0.169, 0.6429], ["Lu", 0.1931, 0.5836, 0.8186], ["O", 0.9478, 0.9859, 0.6437], ["O", 0.3091, 0.6726, 0.6414], ["N", 0.3455, 0.6786, 0.958], ["Al", 0.8473, 0.0114, 0.9475], ["Al", 0.4686, 0.805, 0.7669], ["O", 0.0059, 0.0243, 0.9616], ["O", 0.0268, 0.8941, 0.8715], ["Al", 0.6794, 0.1514, 0.7768], ["Al", 0.9451, 0.6305, 0.8002], ["Al", 0.313, 0.3132, 0.6583], ["O", 0.3218, 0.1496, 0.8598], ["O", 0.9208, 0.0195, 0.8032], ["Al", 0.3523, 0.2586, 0.8298], ["O", 0.7664, 0.8395, 0.6844], ["N", 0.0014, 0.5238, 0.6497], ["Al", 0.8688, 0.3231, 0.8265], ["O", 0.2208, 0.4887, 0.8953], ["N", 0.5233, 0.3668, 0.8158], ["Lu", 0.8473, 0.4347, 0.7383], ["N", 0.2121, 0.1215, 0.8076], ["Lu", 0.8027, 0.4897, 0.672], ["N", 0.808, 0.6759, 0.6501], ["N", 0.6865, 0.8384, 0.9583], ["Al", 0.361, 0.2059, 0.8968], ["O", 0.6674, 0.8201, 0.8076], ["O", 0.5711, 0.5219, 0.7682], ["O", 0.1937, 0.8476, 0.9627], ["Al", 0.1639, 0.6888, 0.6554], ["Al", 0.013, 0.8891, 0.7324], ["Lu", 0.8428, 0.8705, 0.8365], ["Al", 0.1924, 0.7045, 0.9492], ["Al", 0.1737, 0.1598, 0.9482], ["O", 0.6697, 0.0441, 0.6859], ["Al", 0.6438, 0.6901, 0.6583], ["O", 0.6614, 0.3032, 0.6494], ["O", 0.967, 0.0985, 0.8604], ["Lu", 0.9305, 0.6532, 0.8648], ["Al", 0.0868, 0.1295, 0.7066], ["Lu", 0.2849, 0.996, 0.6703], ["Lu", 0.33, 0.486, 0.9373], ["Al", 0.7297, 0.6046, 0.747], ["O", 0.8106, 0.6287, 0.9572], ["O", 0.5188, 0.5307, 0.9593], ["O", 0.9887, 0.7793, 0.822], ["O", 0.6554, 0.8425, 0.6407], ["Al", 0.6785, 0.6721, 0.9445], ["O", 0.1797, 0.3223, 0.961], ["O", 0.3783, 0.919, 0.847], ["N", 0.9226, 0.5042, 0.9043], ["Al", 0.6173, 0.5336, 0.8816], ["O", 0.5234, 0.9842, 0.7796], ["Lu", 0.4716, 0.3119, 0.7141]]}, "structure_after_r2scan": {"lattice_angstrom": [[9.567, 5.524, 0.0], [-9.567, 5.524, 0.0], [0.0, 0.0, 46.386]], "sites_fractional": [["Ga", 0.9948, 0.5026, 0.6082], ["Ga", 0.1582, 0.8333, 0.602], ["Ga", 0.9906, 0.9993, 0.6047], ["Ga", 0.1696, 0.3424, 0.6068], ["Ga", 0.329, 0.6679, 0.6011], ["Ga", 0.3268, 0.1639, 0.6031], ["Ga", 0.498, 0.4981, 0.6059], ["Ga", 0.6616, 0.8349, 0.6017], ["Ga", 0.4917, 0.9985, 0.6054], ["Ga", 0.6605, 0.3244, 0.6078], ["Ga", 0.8274, 0.6664, 0.6085], ["Ga", 0.8291, 0.1644, 0.6019], ["N", 0.159, 0.6652, 0.5903], ["N", 0.3271, 0.9989, 0.59], ["N", 0.1598, 0.1688, 0.5918], ["N", 0.3342, 0.5019, 0.5902], ["N", 0.4944, 0.8361, 0.59], ["N", 0.4985, 0.3311, 0.5921], ["N", 0.6628, 0.6648, 0.5913], ["N", 0.8289, 0.9994, 0.5888], ["N", 0.6603, 0.1637, 0.591], ["N", 0.8254, 0.497, 0.5936], ["N", 0.9904, 0.8319, 0.5911], ["N", 0.9995, 0.3377, 0.5923], ["Ga", 0.1646, 0.6656, 0.5485], ["Ga", 0.333, 0.9999, 0.5484], ["Ga", 0.1651, 0.1673, 0.5494], ["Ga", 0.3337, 0.4994, 0.5486], ["Ga", 0.4995, 0.8345, 0.5483], ["Ga", 0.501, 0.3338, 0.5495], ["Ga", 0.6667, 0.6656, 0.5493], ["Ga", 0.8334, 0.0, 0.5478], ["Ga", 0.6653, 0.1667, 0.549], ["Ga", 0.8322, 0.4997, 0.5505], ["Ga", 0.9974, 0.8326, 0.5491], ["Ga", 0.0013, 0.3353, 0.5497], ["N", 0.0, 0.5, 0.5351], ["N", 0.1667, 0.8333, 0.5351], ["N", 0.0, 0.0, 0.5351], ["N", 0.1667, 0.3333, 0.5351], ["N", 0.3333, 0.6667, 0.5351], ["N", 0.3333, 0.1667, 0.5351], ["N", 0.5, 0.5, 0.5351], ["N", 0.6667, 0.8333, 0.5351], ["N", 0.5, 0.0, 0.5351], ["N", 0.6667, 0.3333, 0.5351], ["N", 0.8333, 0.6667, 0.5351], ["N", 0.8333, 0.1667, 0.5351], ["Ga", 0.0, 0.5, 0.4929], ["Ga", 0.1667, 0.8333, 0.4929], ["Ga", 0.0, 0.0, 0.4929], ["Ga", 0.1667, 0.3333, 0.4929], ["Ga", 0.3333, 0.6667, 0.4929], ["Ga", 0.3333, 0.1667, 0.4929], ["Ga", 0.5, 0.5, 0.4929], ["Ga", 0.6667, 0.8333, 0.4929], ["Ga", 0.5, 0.0, 0.4929], ["Ga", 0.6667, 0.3333, 0.4929], ["Ga", 0.8333, 0.6667, 0.4929], ["Ga", 0.8333, 0.1667, 0.4929], ["N", 0.1667, 0.6667, 0.4791], ["N", 0.3333, 1.0, 0.4791], ["N", 0.1667, 0.1667, 0.4791], ["N", 0.3333, 0.5, 0.4791], ["N", 0.5, 0.8333, 0.4791], ["N", 0.5, 0.3333, 0.4791], ["N", 0.6667, 0.6667, 0.4791], ["N", 0.8333, 1.0, 0.4791], ["N", 0.6667, 0.1667, 0.4791], ["N", 0.8333, 0.5, 0.4791], ["N", 0.0, 0.8333, 0.4791], ["N", 1.0, 0.3333, 0.4791], ["Ga", 0.1667, 0.6667, 0.4369], ["Ga", 0.3333, 1.0, 0.4369], ["Ga", 0.1667, 0.1667, 0.4369], ["Ga", 0.3333, 0.5, 0.4369], ["Ga", 0.5, 0.8333, 0.4369], ["Ga", 0.5, 0.3333, 0.4369], ["Ga", 0.6667, 0.6667, 0.4369], ["Ga", 0.8333, 1.0, 0.4369], ["Ga", 0.6667, 0.1667, 0.4369], ["Ga", 0.8333, 0.5, 0.4369], ["Ga", 0.0, 0.8333, 0.4369], ["Ga", 1.0, 0.3333, 0.4369], ["N", 0.0, 0.5, 0.4231], ["N", 0.1667, 0.8333, 0.4231], ["N", 0.0, 0.0, 0.4231], ["N", 0.1667, 0.3333, 0.4231], ["N", 0.3333, 0.6667, 0.4231], ["N", 0.3333, 0.1667, 0.4231], ["N", 0.5, 0.5, 0.4231], ["N", 0.6667, 0.8333, 0.4231], ["N", 0.5, 0.0, 0.4231], ["N", 0.6667, 0.3333, 0.4231], ["N", 0.8333, 0.6667, 0.4231], ["N", 0.8333, 0.1667, 0.4231], ["Ga", 0.0, 0.5, 0.3809], ["Ga", 0.1667, 0.8333, 0.3809], ["Ga", 0.0, 0.0, 0.3809], ["Ga", 0.1667, 0.3333, 0.3809], ["Ga", 0.3333, 0.6667, 0.3809], ["Ga", 0.3333, 0.1667, 0.3809], ["Ga", 0.5, 0.5, 0.3809], ["Ga", 0.6667, 0.8333, 0.3809], ["Ga", 0.5, 0.0, 0.3809], ["Ga", 0.6667, 0.3333, 0.3809], ["Ga", 0.8333, 0.6667, 0.3809], ["Ga", 0.8333, 0.1667, 0.3809], ["N", 0.1667, 0.6667, 0.3671], ["N", 0.3333, 1.0, 0.3671], ["N", 0.1667, 0.1667, 0.3671], ["N", 0.3333, 0.5, 0.3671], ["N", 0.5, 0.8333, 0.3671], ["N", 0.5, 0.3333, 0.3671], ["N", 0.6667, 0.6667, 0.3671], ["N", 0.8333, 1.0, 0.3671], ["N", 0.6667, 0.1667, 0.3671], ["N", 0.8333, 0.5, 0.3671], ["N", 0.0, 0.8333, 0.3671], ["N", 1.0, 0.3333, 0.3671], ["H", 0.3333, 1.0, 0.3451], ["H", 0.1667, 0.1667, 0.3451], ["H", 0.3333, 0.5, 0.3451], ["H", 0.5, 0.8333, 0.3451], ["H", 0.6667, 0.6667, 0.3451], ["H", 0.6667, 0.1667, 0.3451], ["H", 0.8333, 0.5, 0.3451], ["H", 0.0, 0.8333, 0.3451], ["H", 1.0, 0.3333, 0.3451], ["Ga", 0.0098, 0.5049, 0.0013], ["Ga", 0.1743, 0.8396, 0.0008], ["Ga", 0.0035, 0.0004, 0.0022], ["Ga", 0.1692, 0.33, 0.001], ["Ga", 0.339, 0.6663, 1.0], ["Ga", 0.3383, 0.1679, 0.0006], ["Ga", 0.5051, 0.4998, 0.0], ["Ga", 0.6747, 0.8346, 0.0003], ["Ga", 0.5051, 0.0011, 0.9999], ["Ga", 0.6734, 0.3322, 0.9976], ["Ga", 0.8379, 0.6636, 0.9989], ["Ga", 0.8371, 0.1664, 0.9994], ["N", 0.1744, 0.6696, 0.0148], ["N", 0.3421, 0.0037, 0.0145], ["N", 0.1696, 0.1658, 0.0154], ["N", 0.3375, 0.4985, 0.0138], ["N", 0.506, 0.8344, 0.0136], ["N", 0.51, 0.3359, 0.0128], ["N", 0.6733, 0.6663, 0.0136], ["N", 0.8371, 0.0004, 0.015], ["N", 0.6708, 0.1684, 0.0133], ["N", 0.8376, 0.4983, 0.0128], ["N", 0.0011, 0.8308, 0.0134], ["N", 0.0041, 0.335, 0.0134], ["Ga", 0.1681, 0.6672, 0.0562], ["Ga", 0.3349, 0.0007, 0.0561], ["Ga", 0.1671, 0.1667, 0.0566], ["Ga", 0.3339, 0.5, 0.0559], ["Ga", 0.5007, 0.8337, 0.0557], ["Ga", 0.5018, 0.3338, 0.0553], ["Ga", 0.6678, 0.6669, 0.0557], ["Ga", 0.8335, 0.0001, 0.0563], ["Ga", 0.667, 0.1672, 0.0554], ["Ga", 0.8331, 0.4994, 0.0555], ["Ga", 0.9997, 0.8325, 0.0558], ["Ga", 0.0003, 0.3332, 0.0557], ["N", 0.0, 0.5, 0.0698], ["N", 0.1667, 0.8333, 0.0698], ["N", 0.0, 0.0, 0.0698], ["N", 0.1667, 0.3333, 0.0698], ["N", 0.3333, 0.6667, 0.0698], ["N", 0.3333, 0.1667, 0.0698], ["N", 0.5, 0.5, 0.0698], ["N", 0.6667, 0.8333, 0.0698], ["N", 0.5, 0.0, 0.0698], ["N", 0.6667, 0.3333, 0.0698], ["N", 0.8333, 0.6667, 0.0698], ["N", 0.8333, 0.1667, 0.0698], ["Ga", 0.0, 0.5, 0.112], ["Ga", 0.1667, 0.8333, 0.112], ["Ga", 0.0, 0.0, 0.112], ["Ga", 0.1667, 0.3333, 0.112], ["Ga", 0.3333, 0.6667, 0.112], ["Ga", 0.3333, 0.1667, 0.112], ["Ga", 0.5, 0.5, 0.112], ["Ga", 0.6667, 0.8333, 0.112], ["Ga", 0.5, 0.0, 0.112], ["Ga", 0.6667, 0.3333, 0.112], ["Ga", 0.8333, 0.6667, 0.112], ["Ga", 0.8333, 0.1667, 0.112], ["N", 0.1667, 0.6667, 0.1258], ["N", 0.3333, 1.0, 0.1258], ["N", 0.1667, 0.1667, 0.1258], ["N", 0.3333, 0.5, 0.1258], ["N", 0.5, 0.8333, 0.1258], ["N", 0.5, 0.3333, 0.1258], ["N", 0.6667, 0.6667, 0.1258], ["N", 0.8333, 1.0, 0.1258], ["N", 0.6667, 0.1667, 0.1258], ["N", 0.8333, 0.5, 0.1258], ["N", 0.0, 0.8333, 0.1258], ["N", 1.0, 0.3333, 0.1258], ["Ga", 0.1667, 0.6667, 0.168], ["Ga", 0.3333, 1.0, 0.168], ["Ga", 0.1667, 0.1667, 0.168], ["Ga", 0.3333, 0.5, 0.168], ["Ga", 0.5, 0.8333, 0.168], ["Ga", 0.5, 0.3333, 0.168], ["Ga", 0.6667, 0.6667, 0.168], ["Ga", 0.8333, 1.0, 0.168], ["Ga", 0.6667, 0.1667, 0.168], ["Ga", 0.8333, 0.5, 0.168], ["Ga", 0.0, 0.8333, 0.168], ["Ga", 1.0, 0.3333, 0.168], ["N", 0.0, 0.5, 0.1818], ["N", 0.1667, 0.8333, 0.1818], ["N", 0.0, 0.0, 0.1818], ["N", 0.1667, 0.3333, 0.1818], ["N", 0.3333, 0.6667, 0.1818], ["N", 0.3333, 0.1667, 0.1818], ["N", 0.5, 0.5, 0.1818], ["N", 0.6667, 0.8333, 0.1818], ["N", 0.5, 0.0, 0.1818], ["N", 0.6667, 0.3333, 0.1818], ["N", 0.8333, 0.6667, 0.1818], ["N", 0.8333, 0.1667, 0.1818], ["Ga", 0.0, 0.5, 0.224], ["Ga", 0.1667, 0.8333, 0.224], ["Ga", 0.0, 0.0, 0.224], ["Ga", 0.1667, 0.3333, 0.224], ["Ga", 0.3333, 0.6667, 0.224], ["Ga", 0.3333, 0.1667, 0.224], ["Ga", 0.5, 0.5, 0.224], ["Ga", 0.6667, 0.8333, 0.224], ["Ga", 0.5, 0.0, 0.224], ["Ga", 0.6667, 0.3333, 0.224], ["Ga", 0.8333, 0.6667, 0.224], ["Ga", 0.8333, 0.1667, 0.224], ["N", 0.1667, 0.6667, 0.2378], ["N", 0.3333, 1.0, 0.2378], ["N", 0.1667, 0.1667, 0.2378], ["N", 0.3333, 0.5, 0.2378], ["N", 0.5, 0.8333, 0.2378], ["N", 0.5, 0.3333, 0.2378], ["N", 0.6667, 0.6667, 0.2378], ["N", 0.8333, 1.0, 0.2378], ["N", 0.6667, 0.1667, 0.2378], ["N", 0.8333, 0.5, 0.2378], ["N", 0.0, 0.8333, 0.2378], ["N", 1.0, 0.3333, 0.2378], ["H", 0.3333, 1.0, 0.2598], ["H", 0.1667, 0.1667, 0.2598], ["H", 0.3333, 0.5, 0.2598], ["H", 0.5, 0.8333, 0.2598], ["H", 0.6667, 0.6667, 0.2598], ["H", 0.6667, 0.1667, 0.2598], ["H", 0.8333, 0.5, 0.2598], ["H", 0.0, 0.8333, 0.2598], ["H", 1.0, 0.3333, 0.2598], ["Al", 0.8616, 0.4965, 0.9431], ["O", 0.1472, 0.8228, 0.6419], ["Al", 0.5814, 0.7633, 0.8861], ["O", 0.2008, 0.7218, 0.9116], ["Al", 0.3648, 0.5599, 0.6594], ["O", 0.323, 0.1743, 0.9627], ["O", 0.0382, 0.587, 0.7287], ["N", 0.4892, 0.501, 0.648], ["O", 0.037, 0.3611, 0.8133], ["O", 0.2685, 0.2411, 0.6948], ["O", 0.2665, 0.7793, 0.6859], ["Al", 0.0303, 0.0304, 0.8909], ["O", 0.8327, 0.1506, 0.641], ["Al", 0.8066, 0.1479, 0.7104], ["N", 0.1832, 0.1537, 0.9097], ["O", 0.0626, 0.9311, 0.6938], ["N", 0.4842, 0.6685, 0.6919], ["Lu", 0.559, 0.9163, 0.8258], ["Al", 0.3321, 0.4625, 0.8712], ["Lu", 0.3758, 0.9155, 0.8933], ["O", 0.4541, 0.6382, 0.8599], ["Al", 0.8141, 0.0904, 0.8826], ["N", 0.8554, 0.4706, 0.8271], ["O", 0.4294, 0.3958, 0.8898], ["Al", 0.7854, 0.3268, 0.8892], ["Lu", 0.3986, 0.0061, 0.7427], ["Al", 0.3784, 0.7431, 0.706], ["O", 0.7286, 0.1648, 0.9079], ["N", 0.3887, 0.198, 0.7557], ["O", 0.5066, 0.8367, 0.9093], ["O", 0.023, 0.5438, 0.9612], ["N", 0.2034, 0.377, 0.6487], ["O", 0.8475, 0.5755, 0.7702], ["N", 0.3391, 0.7677, 0.742], ["O", 0.8328, 0.1448, 0.9611], ["O", 0.4036, 0.6901, 0.7994], ["N", 0.4698, 0.1153, 0.7002], ["O", 0.7893, 0.1393, 0.7488], ["O", 0.7391, 0.1463, 0.8126], ["Al", 0.5166, 0.8332, 0.9477], ["O", 0.662, 0.2818, 0.769], ["N", 0.0576, 0.0633, 0.7448], ["O", 0.1136, 0.6511, 0.7892], ["Lu", 0.1939, 0.9387, 0.8359], ["Al", 0.6824, 0.4374, 0.8366], ["O", 0.4681, 0.0118, 0.6444], ["N", 0.7034, 0.6124, 0.8473], ["N", 0.4614, 0.1211, 0.9106], ["O", 0.2866, 0.3721, 0.8378], ["Al", 0.5907, 0.127, 0.6699], ["O", 0.8538, 0.2547, 0.8634], ["O", 0.6148, 0.8333, 0.745], ["Al", 0.156, 0.716, 0.7516], ["O", 0.8405, 0.3161, 0.6987], ["N", 0.8186, 0.7795, 0.7379], ["O", 0.6761, 0.3957, 0.8757], ["O", 0.5328, 0.998, 0.9591], ["Al", 0.661, 0.7649, 0.7158], ["O", 0.6841, 0.9225, 0.8644], ["Lu", 0.0695, 0.189, 0.8221], ["Lu", 0.8374, 0.9644, 0.7631], ["O", 0.7071, 0.3288, 0.9555], ["Al", 0.798, 0.9981, 0.6629], ["Al", 0.1111, 0.5603, 0.8934], ["Al", 0.5322, 0.3302, 0.7784], ["Al", 0.2037, 0.0787, 0.768], ["N", 0.6469, 0.6647, 0.9063], ["O", 0.116, 0.6207, 0.8576], ["O", 0.876, 0.0154, 0.9099], ["Al", 0.9266, 0.8428, 0.6668], ["Lu", 0.5375, 0.5868, 0.8136], ["N", 0.7023, 0.4755, 0.7161], ["Al", 0.6033, 0.1533, 0.9354], ["Lu", 0.9929, 0.3175, 0.6648], ["N", 0.9431, 0.1304, 0.6927], ["N", 0.1698, 0.8936, 0.7521], ["O", 0.3137, 0.1635, 0.643], ["Lu", 0.1963, 0.5759, 0.8199], ["O", 0.95, 0.9792, 0.6439], ["O", 0.3121, 0.6664, 0.6413], ["N", 0.3429, 0.6746, 0.9583], ["Al", 0.8451, 0.0064, 0.9476], ["Al", 0.4712, 0.7933, 0.7673], ["O", 0.0036, 0.0199, 0.9619], ["O", 0.0219, 0.8796, 0.8724], ["Al", 0.6822, 0.1413, 0.7774], ["Al", 0.9441, 0.6174, 0.8011], ["Al", 0.3163, 0.3077, 0.6586], ["O", 0.3166, 0.1322, 0.8606], ["O", 0.9238, 0.0065, 0.8032], ["Al", 0.3507, 0.2435, 0.8307], ["O", 0.7696, 0.8334, 0.6848], ["N", 0.0042, 0.5184, 0.65], ["Al", 0.8691, 0.3128, 0.8273], ["O", 0.2177, 0.4789, 0.8954], ["N", 0.5221, 0.3526, 0.8169], ["Lu", 0.8448, 0.4205, 0.739], ["N", 0.2127, 0.1085, 0.8079], ["Lu", 0.8028, 0.4819, 0.6726], ["N", 0.8083, 0.6693, 0.6502], ["N", 0.6839, 0.8336, 0.9585], ["Al", 0.3564, 0.1939, 0.8974], ["O", 0.6665, 0.8074, 0.8081], ["O", 0.5729, 0.5105, 0.769], ["O", 0.1861, 0.8405, 0.9626], ["Al", 0.1681, 0.6831, 0.6557], ["Al", 0.0153, 0.8799, 0.7328], ["Lu", 0.8415, 0.8581, 0.8366], ["Al", 0.1887, 0.6988, 0.9493], ["Al", 0.1709, 0.1539, 0.9481], ["O", 0.6724, 0.0349, 0.6859], ["Al", 0.6434, 0.6848, 0.6592], ["O", 0.6639, 0.2965, 0.6491], ["O", 0.9627, 0.083, 0.8604], ["Lu", 0.9278, 0.6441, 0.8656], ["Al", 0.0891, 0.1201, 0.707], ["Lu", 0.2882, 0.9907, 0.6709], ["Lu", 0.3308, 0.4826, 0.9372], ["Al", 0.731, 0.5949, 0.7478], ["O", 0.8081, 0.6234, 0.9572], ["O", 0.5166, 0.5265, 0.9601], ["O", 0.9836, 0.7665, 0.8223], ["O", 0.6591, 0.8383, 0.6409], ["Al", 0.675, 0.6663, 0.9447], ["O", 0.1804, 0.3187, 0.961], ["O", 0.3754, 0.9044, 0.846], ["N", 0.9213, 0.4951, 0.9047], ["Al", 0.6133, 0.5217, 0.8827], ["O", 0.5265, 0.9738, 0.7797], ["Lu", 0.473, 0.3026, 0.7153]]}, "definitions": "The barrier for holes is the channel's valence edge less the insulator's, and that for electrons is the insulator's conduction edge less the channel's. By our own rule, the glass's valence edge passes over one filled level for every 20 anions, which in oxides usually puts it 0.2 to 0.7 eV under the highest, and with nitrogen can put it further. Its conduction edge passes over up to as many empty levels that are spread over fewer than ten atoms.", "run_times": ["r²SCAN and HSE06 on the channel's crystal (4 atoms): 11 s on 16 vCPUs (Intel Xeon).", "melt, quench and vibrations of the glass with PET-MAD, 6 runs (122 atoms): 2,186 to 2,506 s each on 4 vCPUs (AMD EPYC).", "r²SCAN relaxation of the glass in the DFT code, 6 runs (122 atoms): 172 to 627 s each on 16 vCPUs (AMD EPYC, Intel Xeon).", "levels of the glass in the DFT code, once with HSE06 and twice with dielectric-dependent PBE0, 6 runs (122 atoms): 349 to 1,101 s each on 16 vCPUs (AMD EPYC, Intel Xeon).", "melt and quench of the insulator on the channel with PET-MAD, 10 runs (298 atoms): 1,158 to 2,113 s each on 16 vCPUs (AMD EPYC).", "r²SCAN relaxation of the stack in the DFT code, 10 runs (388 atoms): 337 to 1,440 s each on 16 vCPUs (AMD EPYC, Intel Xeon)."]}